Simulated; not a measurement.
{"material": "amorphous Zr₀.₇Al₀.₃O₁.₃₅N₀.₃₄ on GaN", "family": "amorphous insulators on GaN and silicon carbide", "design": {"channel": "GaN", "host": "Zr", "guest": "Al", "share": 0.3, "nitrogen": 0.2}, "what": "one cell of amorphous Zr₀.₇Al₀.₃O₁.₃₅N₀.₃₄", "formula": "Al12Zr28N14O53", "method": "Quenched from the melt with the learned potential PET-MAD, which also gave the vibrations, and relaxed with its cell in r²SCAN (our DFT code). The gap with vibrations is from one snapshot, so its difference from the gap at rest is noisy. A gap is at Γ. It passes over one filled level for every 20 anions, and up to as many empty ones that are spread over fewer than ten atoms. The optical permittivity is from r²SCAN in VASP.", "check_against_measurements": {"summary": "Barriers for holes were compared with 18 photoemission values from three groups, mostly of simple oxides on GaN. A change of insulator within one group's values was 0.63 eV off, against 1.03 eV for predicting no change, but among the metal oxides alone it was hardly better than predicting no change. Barriers for electrons failed the same check (1.6 eV off, no better than no change), and oxynitrides, the interface's own dipole and the other properties are unchecked.", "properties": {"barrier for holes": {"bar": "missed, with an error in a change of 0.63 eV, where 0.5 was allowed and predicting no change gives 1.03", "least_change_taken_as_resolved": "0.65 eV"}}, "failed": {"barrier for electrons": "an error in a change of 1.63 eV, against a bar of 0.50 and 1.60 for predicting no change"}}, "known_limit": "Against 12 measured cases on GaN and SiC, ten of this method's conduction edges were within about 0.8 eV, as often high as low. MgO's was about 3 eV too low, and that of an oxide of Al and Ti 1.5 eV too high. So a change in the barrier for electrons between insulators was no better than predicting none.", "caveats": ["By our own rule, a cell is partly crystallised if its cations' strongest Bragg peak is over half a perfect crystal's. Glassy ones have 0.15 to 0.4 of it, and some lie between.", "The hybrid's gaps of these glasses can miss those of real films by about 2 eV either way. Silica's is 9.9 eV against a measured 8.9 (Afanas'ev and Stesmans, 2000), and MgO's barriers on GaN are 2.3 eV for holes and 0.1 for electrons, against a measured 1.2 and 2.8 (Supardan and colleagues, 2019)."], "quench_ps": 13.8, "partly_crystallised": false, "density_g_cm3": 4.831, "optical_permittivity_zz": 4.739, "gap_ev": {"r2scan": 3.371, "hse06": 4.224, "dielectric_dependent_pbe0": 4.659, "dielectric_dependent_pbe0_with_vibrations": 4.552}, "cations": {"Al": {"anions_around": 4.333, "median_bond_angstrom": 1.807}, "Zr": {"anions_around": 6.429, "median_bond_angstrom": 2.138}}, "largest_force_left_ev_angstrom": 0.03, "structure_from_learned_potential": {"lattice_angstrom": [[11.037, 0.0, 0.0], [0.0, 11.037, 0.0], [0.0, 0.0, 11.037]], "sites_fractional": [["O", 0.9233, 0.7828, 0.7608], ["O", 0.1964, 0.4625, 0.0588], ["O", 0.5098, 0.0323, 0.9224], ["O", 0.9222, 0.3279, 0.8699], ["N", 0.3306, 0.8011, 0.8869], ["O", 0.1775, 0.588, 0.8643], ["Zr", 0.7143, 0.9454, 0.9306], ["Zr", 0.3146, 0.4465, 0.9105], ["Zr", 0.5739, 0.5173, 0.0407], ["O", 0.302, 0.3962, 0.2929], ["Zr", 0.2744, 0.2544, 0.6561], ["O", 0.1126, 0.9296, 0.0527], ["N", 0.8312, 0.8251, 0.0077], ["Zr", 0.1104, 0.4722, 0.4949], ["Zr", 0.1875, 0.7401, 0.7533], ["O", 0.4312, 0.3859, 0.0573], ["Al", 0.4508, 0.7438, 0.3193], ["Zr", 0.1798, 0.0419, 0.1947], ["O", 0.5969, 0.5948, 0.2068], ["O", 0.0319, 0.8482, 0.56], ["Al", 0.0957, 0.5788, 0.0039], ["Al", 0.6426, 0.8326, 0.6501], ["Zr", 0.0239, 0.4667, 0.7716], ["O", 0.7328, 0.5391, 0.4143], ["N", 0.0621, 0.1671, 0.2843], ["N", 0.5703, 0.0766, 0.382], ["Zr", 0.2227, 0.5579, 0.2305], ["O", 0.9731, 0.3956, 0.6043], ["O", 0.1692, 0.2748, 0.5], ["N", 0.2849, 0.7378, 0.6045], ["Al", 0.5896, 0.5131, 0.3476], ["O", 0.2113, 0.1395, 0.0354], ["O", 0.4133, 0.5438, 0.7647], ["O", 0.7543, 0.1284, 0.9578], ["Zr", 0.8543, 0.4285, 0.0296], ["N", 0.6786, 0.3678, 0.9851], ["Al", 0.6859, 0.2243, 0.0653], ["N", 0.4185, 0.1766, 0.5724], ["O", 0.9974, 0.3119, 0.0863], ["Al", 0.5813, 0.1394, 0.5854], ["N", 0.2978, 0.1103, 0.7912], ["O", 0.7946, 0.2381, 0.1809], ["O", 0.6629, 0.8086, 0.8076], ["Zr", 0.0071, 0.0476, 0.4195], ["Zr", 0.4017, 0.5885, 0.5796], ["Al", 0.8572, 0.5814, 0.317], ["Al", 0.4595, 0.1484, 0.8188], ["O", 0.368, 0.8632, 0.3884], ["O", 0.275, 0.4544, 0.5882], ["O", 0.9914, 0.1111, 0.841], ["Zr", 0.9102, 0.7, 0.5869], ["O", 0.5741, 0.4621, 0.5924], ["Zr", 0.5857, 0.4073, 0.7584], ["Zr", 0.6968, 0.7593, 0.1429], ["O", 0.7504, 0.6006, 0.0408], ["O", 0.8241, 0.032, 0.3669], ["O", 0.8608, 0.3133, 0.3935], ["O", 0.6024, 0.9737, 0.5894], ["N", 0.0941, 0.6662, 0.1396], ["O", 0.7568, 0.3517, 0.7191], ["O", 0.9554, 0.5878, 0.4436], ["O", 0.4072, 0.5983, 0.9829], ["Zr", 0.8089, 0.6723, 0.8695], ["Al", 0.3844, 0.7654, 0.0503], ["O", 0.4704, 0.6085, 0.406], ["O", 0.8244, 0.5803, 0.6925], ["O", 0.7969, 0.004, 0.7667], ["O", 0.648, 0.9468, 0.1109], ["Zr", 0.7926, 0.4036, 0.5427], ["O", 0.6268, 0.5686, 0.8548], ["Al", 0.9518, 0.3149, 0.2502], ["Zr", 0.2578, 0.9803, 0.9153], ["O", 0.2014, 0.0079, 0.4841], ["O", 0.5966, 0.8099, 0.3029], ["Zr", 0.3816, 0.0568, 0.4324], ["O", 0.0847, 0.4081, 0.3184], ["N", 0.5756, 0.3537, 0.3069], ["O", 0.0738, 0.6054, 0.6501], ["O", 0.1946, 0.6267, 0.3986], ["Zr", 0.4325, 0.2901, 0.2149], ["O", 0.5486, 0.1642, 0.1259], ["N", 0.1674, 0.3491, 0.8173], ["Zr", 0.4889, 0.7066, 0.8317], ["O", 0.9579, 0.09, 0.592], ["Zr", 0.7002, 0.2134, 0.3406], ["O", 0.8456, 0.7305, 0.2538], ["O", 0.7592, 0.8063, 0.5436], ["O", 0.3686, 0.9324, 0.1005], ["O", 0.4268, 0.3154, 0.8153], ["O", 0.8801, 0.4687, 0.209], ["Zr", 0.6802, 0.9348, 0.4106], ["Zr", 0.1933, 0.8221, 0.4561], ["Zr", 0.9993, 0.8182, 0.1487], ["Al", 0.506, 0.0152, 0.0829], ["O", 0.5493, 0.7578, 0.0158], ["Al", 0.1904, 0.2727, 0.3387], ["N", 0.0772, 0.9051, 0.2989], ["O", 0.3554, 0.6967, 0.1968], ["O", 0.5252, 0.7255, 0.6475], ["O", 0.6043, 0.1802, 0.746], ["O", 0.1345, 0.9109, 0.7933], ["Zr", 0.0828, 0.2347, 0.9412], ["Zr", 0.8119, 0.1905, 0.7962], ["O", 0.6978, 0.2364, 0.5287], ["Zr", 0.9747, 0.9646, 0.7185], ["N", 0.3148, 0.1517, 0.2881], ["N", 0.9508, 0.5576, 0.9247]]}, "structure_after_r2scan": {"lattice_angstrom": [[10.992, 0.12, -0.099], [0.12, 10.961, 0.063], [-0.099, 0.063, 11.191]], "sites_fractional": [["O", 0.9252, 0.7847, 0.7618], ["O", 0.1998, 0.4683, 0.0571], ["O", 0.515, 0.0331, 0.9247], ["O", 0.9219, 0.3339, 0.8738], ["N", 0.3308, 0.8037, 0.8838], ["O", 0.1749, 0.5964, 0.864], ["Zr", 0.7113, 0.9468, 0.9305], ["Zr", 0.3137, 0.4501, 0.9088], ["Zr", 0.5746, 0.5166, 0.0393], ["O", 0.3004, 0.394, 0.2881], ["Zr", 0.2765, 0.2549, 0.6537], ["O", 0.1088, 0.9305, 0.0562], ["N", 0.8297, 0.8221, 0.0072], ["Zr", 0.1099, 0.4705, 0.4955], ["Zr", 0.1817, 0.7446, 0.7461], ["O", 0.4329, 0.3862, 0.0557], ["Al", 0.449, 0.7428, 0.3149], ["Zr", 0.1785, 0.0403, 0.1955], ["O", 0.599, 0.5911, 0.204], ["O", 0.0412, 0.8407, 0.5706], ["Al", 0.0969, 0.5849, 0.0021], ["Al", 0.6405, 0.8321, 0.6478], ["Zr", 0.0197, 0.4719, 0.7715], ["O", 0.7325, 0.5318, 0.4139], ["N", 0.063, 0.169, 0.2833], ["N", 0.568, 0.0727, 0.3734], ["Zr", 0.2208, 0.5603, 0.231], ["O", 0.9738, 0.3943, 0.6048], ["O", 0.1707, 0.2745, 0.4978], ["N", 0.2863, 0.7391, 0.6053], ["Al", 0.5892, 0.5108, 0.3436], ["O", 0.2095, 0.1382, 0.0365], ["O", 0.4127, 0.5452, 0.7619], ["O", 0.7582, 0.1239, 0.9695], ["Zr", 0.8567, 0.4315, 0.033], ["N", 0.6834, 0.3643, 0.9832], ["Al", 0.6878, 0.2226, 0.0708], ["N", 0.4188, 0.1759, 0.5715], ["O", 0.9988, 0.3127, 0.0896], ["Al", 0.5827, 0.1401, 0.5939], ["N", 0.3001, 0.1121, 0.7933], ["O", 0.7953, 0.2351, 0.1878], ["O", 0.6612, 0.813, 0.8042], ["Zr", 0.0074, 0.0515, 0.4168], ["Zr", 0.4033, 0.587, 0.5761], ["Al", 0.856, 0.5798, 0.3203], ["Al", 0.4604, 0.1509, 0.8236], ["O", 0.366, 0.8609, 0.3854], ["O", 0.2785, 0.4515, 0.5867], ["O", 0.9911, 0.1173, 0.8411], ["Zr", 0.9123, 0.701, 0.5903], ["O", 0.5703, 0.4622, 0.5927], ["Zr", 0.5838, 0.4101, 0.7579], ["Zr", 0.6953, 0.7569, 0.1421], ["O", 0.7499, 0.599, 0.0401], ["O", 0.8223, 0.0272, 0.3684], ["O", 0.8634, 0.3041, 0.3975], ["O", 0.6027, 0.9754, 0.5861], ["N", 0.0909, 0.6674, 0.1394], ["O", 0.7556, 0.351, 0.7169], ["O", 0.954, 0.5902, 0.4462], ["O", 0.4095, 0.5999, 0.978], ["Zr", 0.8089, 0.6742, 0.8707], ["Al", 0.386, 0.7642, 0.0456], ["O", 0.4697, 0.6064, 0.4022], ["O", 0.8333, 0.5802, 0.6989], ["O", 0.7957, 0.0122, 0.7726], ["O", 0.6501, 0.943, 0.1119], ["Zr", 0.7941, 0.3959, 0.5426], ["O", 0.6277, 0.5691, 0.8532], ["Al", 0.9496, 0.3122, 0.2523], ["Zr", 0.2569, 0.9825, 0.9141], ["O", 0.2008, 0.0073, 0.4786], ["O", 0.5942, 0.8067, 0.2999], ["Zr", 0.383, 0.0559, 0.4318], ["O", 0.083, 0.4105, 0.321], ["N", 0.5743, 0.3512, 0.3038], ["O", 0.0775, 0.602, 0.6487], ["O", 0.1979, 0.6256, 0.3988], ["Zr", 0.4316, 0.2878, 0.2124], ["O", 0.5487, 0.1633, 0.1236], ["N", 0.1665, 0.3529, 0.8193], ["Zr", 0.4874, 0.7085, 0.8272], ["O", 0.9609, 0.0856, 0.5875], ["Zr", 0.6993, 0.209, 0.3434], ["O", 0.8437, 0.7292, 0.255], ["O", 0.7575, 0.8036, 0.5446], ["O", 0.3709, 0.9313, 0.0956], ["O", 0.4271, 0.3172, 0.8156], ["O", 0.8759, 0.4665, 0.2135], ["Zr", 0.6796, 0.93, 0.4077], ["Zr", 0.1945, 0.8199, 0.4571], ["Zr", 0.9947, 0.8214, 0.1485], ["Al", 0.5076, 0.0138, 0.0836], ["O", 0.5509, 0.757, 0.0114], ["Al", 0.1909, 0.2733, 0.3371], ["N", 0.0731, 0.9072, 0.2992], ["O", 0.3559, 0.6955, 0.1914], ["O", 0.5265, 0.7241, 0.6448], ["O", 0.6035, 0.1822, 0.7502], ["O", 0.1334, 0.9164, 0.7946], ["Zr", 0.0833, 0.2397, 0.9422], ["Zr", 0.8083, 0.1971, 0.8129], ["O", 0.6949, 0.2322, 0.5281], ["Zr", 0.9712, 0.9702, 0.721], ["N", 0.3141, 0.1507, 0.2873], ["N", 0.9514, 0.5595, 0.9267]]}, "run_times": ["r²SCAN and HSE06 on the channel's crystal in our DFT code (4 atoms): 11 s on 16 vCPUs (Intel Xeon).", "melt, quench and vibrations of the glass with PET-MAD, 6 runs (107 atoms): 2,417 to 2,640 s each on 4 vCPUs (AMD EPYC).", "r²SCAN relaxation of the glass in our DFT code, 6 runs (107 atoms): 113 to 660 s each on 16 vCPUs (AMD EPYC, Intel Xeon).", "levels of the glass in our DFT code, once with HSE06 and twice with dielectric-dependent PBE0, 6 runs (107 atoms): 195 to 396 s each on 16 vCPUs (AMD EPYC).", "melt and quench of the insulator on the channel with PET-MAD, 10 runs (291 atoms): 698 to 1,657 s each on 16 vCPUs (AMD EPYC, Intel Xeon).", "r²SCAN relaxation of the stack in our DFT code, 10 runs (381 atoms): 311 to 2,048 s each on 16 vCPUs (AMD EPYC, Intel Xeon)."]}